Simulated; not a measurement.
{"material": "amorphous Ti₀.₈Lu₀.₂O₁.₉ on GaN", "family": "amorphous insulators on GaN and silicon carbide", "design": {"channel": "GaN", "host": "Ti", "guest": "Lu", "share": 0.2, "nitrogen": 0}, "what": "band alignment of amorphous Ti₀.₈Lu₀.₂O₁.₉ on GaN(0001)", "method": "The line-up is the mean of 10 stacks in r²SCAN, and the insulator's edges are the median of 6 vibrating cells in dielectric-dependent PBE0. All were quenched with the learned potential PET-MAD. The channel's edges are HSE06's, with spin–orbit coupling. The code is our DFT code, but for the channel's lattice and spin–orbit shift and the permittivity, which are VASP's. The interfaces are abrupt, with no interlayer. A stack has a gap if r²SCAN gives it over 0.3 eV at its one k-point. The others are averaged in, and the barriers are unsound if they are the majority. VASP is version 6.6.1, in our patched build r9 for the channel, and our patched build r10 for the permittivity. Stacks and cells of the glass are tested by their structures, with limits of our own, and those that fail are left out of the means. A stack fails if no chain of bonds leads through its insulator, if it holds a molecule of N₂, or if it partly crystallised. A cell of the glass fails for either of the last two reasons, and also counts as partly crystallised if neighbouring cations' bond-order vectors q₆ overlap by over 0.5 on average. One with a bond between two anions is also run in r²SCAN on 2×2×2 k-points, and fails unless it has a gap of at least 0.5 eV there. Any that fail several tests are counted under only one. The method's own check against measurements was made without these tests. In 3 of the 6 cells of the glass that count, the conduction edge passes over a different number of empty levels in the snapshot than at rest, so its shift with the vibrations is partly a change of level. PET-MAD gives forces in two ways, as the gradient of its energy and by a quicker direct prediction, which needn't agree with it. The glass alone was quenched with the gradient. The stacks, and the glasses in the method's own check against measurements, were quenched with the direct forces. On average, the middles of the stacks' films are 92% as dense as the glass. The optical permittivity is from r²SCAN in VASP.", "check_against_measurements": {"summary": "Barriers for holes were compared with 18 photoemission values from three groups, mostly of simple oxides on GaN. A change of insulator within one group's values was 0.63 eV off, against 1.03 eV for predicting no change, but among the metal oxides alone it was hardly better than predicting no change. Barriers for electrons failed the same check (1.6 eV off, no better than no change), and oxynitrides, the interface's own dipole and the other properties are unchecked.", "properties": {"barrier for holes": {"bar": "missed, with an error in a change of 0.63 eV, where 0.5 was allowed and predicting no change gives 1.03", "least_change_taken_as_resolved": "0.65 eV"}}, "failed": {"barrier for electrons": "an error in a change of 1.63 eV, against a bar of 0.50 and 1.60 for predicting no change"}}, "known_limit": "Against 12 measured cases on GaN and SiC, ten of this method's conduction edges were within about 0.8 eV, as often high as low. MgO's was about 3 eV too low, and that of an oxide of Al and Ti 1.5 eV too high. So a change in the barrier for electrons between insulators was no better than predicting none.", "caveats": ["By our own rule, a cell is partly crystallised if its cations' strongest Bragg peak is over half a perfect crystal's. Glassy ones have 0.15 to 0.4 of it, and some lie between.", "The hybrid's gaps of these glasses can miss those of real films by about 2 eV either way. Silica's is 9.9 eV against a measured 8.9 (Afanas'ev and Stesmans, 2000), and MgO's barriers on GaN are 2.3 eV for holes and 0.1 for electrons, against a measured 1.2 and 2.8 (Supardan and colleagues, 2019)."], "against_photoemission": "This very pair wasn't compared. In the check's TiO₂ on GaN, the insulator's conduction edge over the channel's valence edge is 0.53 eV above one group's measured value, and the barrier for holes is 0.34 eV above one group's measured value. This design may miss by another amount.", "percent_of_stacks_with_a_gap": 100.0, "channel_gap_ev": 3.154, "values": {"electron_barrier_ev": 0.843, "hole_barrier_ev": 0.818, "insulator_gap_ev": 4.815, "density_g_cm3": 4.57, "optical_permittivity": 4.56}, "standard_errors_of_sampling": {"electron_barrier_ev": 0.079, "hole_barrier_ev": 0.051, "insulator_gap_ev": 0.078, "density_g_cm3": 0.03, "optical_permittivity": 0.028}, "tests_of_the_structures": {"stacks": {"calculated": 10, "passed": 10}, "cells_of_the_glass": {"calculated": 6, "passed": 6}}, "definitions": "The barrier for holes is the channel's valence edge less the insulator's, and that for electrons is the insulator's conduction edge less the channel's. By our own rule, the glass's valence edge passes over one filled level for every 20 anions, which in oxides usually puts it 0.2 to 0.7 eV under the highest, and with nitrogen can put it further. Its conduction edge passes over up to as many empty levels that are spread over fewer than ten atoms.", "run_times": ["r²SCAN and HSE06 on the channel's crystal in our DFT code (4 atoms): 11 s on 16 vCPUs (Intel Xeon).", "melt and quench of the insulator on the channel with PET-MAD, 10 runs (293 atoms): 819 to 1,983 s each on 16 vCPUs (AMD EPYC, Intel Xeon).", "r²SCAN relaxation of the stack in our DFT code, 10 runs (383 atoms): 527 to 1,035 s each on 16 vCPUs (Intel Xeon).", "melt, quench and vibrations of the glass with PET-MAD, on its energy's gradient, 6 runs (116 atoms): 3,354 to 4,105 s each on 4 vCPUs (AMD EPYC).", "r²SCAN relaxation of the glass in our DFT code, 6 runs (116 atoms): 348 to 1,095 s each on 16 vCPUs (AMD EPYC, Intel Xeon).", "levels of the glass in our DFT code, once with HSE06 and twice with dielectric-dependent PBE0, 6 runs (116 atoms): 437 to 991 s each on 16 vCPUs (AMD EPYC, Intel Xeon)."]}